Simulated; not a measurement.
{"material": "amorphous SiO₂/largely crystalline HfO₂ with an oxide layer of 75% Zr and 25% Pb", "family": "dipole layers between amorphous silica and largely crystalline hafnia", "design": {"dopant": "Zr", "codopant": "Pb", "share": 25}, "added_cations_1e14_per_cm2": {"Pb": 1.81, "Zr": 5.44}, "method": "Learned potentials made this structure. NEP89 quenched the two films, and PET-MAD relaxed them, and then, with every mass set to 25 u, melted the middle of the stack at 5000 K, held it at 3200 K for 4.5 ps, cooled it to 1400 K in 9 ps and then to 100 K, and relaxed it. r²SCAN at 500 eV (PAW, Γ point, dipole correction) then relaxed it for up to 12 steps, towards 0.12 eV/Å. Atoms tagged 0 stayed where the potentials put them, and those tagged 2 moved as one body. The undoped stacks' and crystalline oxides' values were calculated beforehand in the DFT code, with the same PAW files. A threshold shift is the vacuum step of a blank, which is the same stack with a layer of HfO₂, less this stack's.", "check_against_measurements": "This method missed its check: for six elements, differences between mean shifts were 0.32 V off, where 0.25 was allowed and predicting no change gives 0.44. That supports a large change's direction, and not its size. The other quantities are unchecked. No measured shift was compared for Pb. No measured shift was compared for Zr.", "limits": "There is no silicon channel, gate metal or fixed charge, and the layer was put at the interface by hand. The potentials have no explicit long-range electrostatics. PET-MAD's energies favour large dipoles more than r²SCAN's do, so it probably exaggerates differences between layers. The slab's free faces can set its gap. The melt's height is fixed by an assumed volume for each oxide, which the added thickness mostly repeats.", "note": "This is one small glass. Its step scatters from glass to glass by 0.6 to 1.2 V, depending on the layer, so only the mean of many is a prediction. A state's shares are as the DFT code divides it among the atoms, and another division would give other shares.", "zero_of_the_shifts": "The blank only adds HfO₂ to HfO₂, which should shift nothing, yet its vacuum step lies 0.26 ± 0.05 V from that of the stack with no layer, for an unknown cause. So the zero of these shifts is unsure by about that much, and those from the blank were mostly more negative than the measured ones. This layer's mean shift is negative from the blank and positive from the stack with no layer, so the calculation doesn't show which way it moves a threshold.", "threshold_shift_of_all_cells_V": {"mean": -0.246, "standard_error": 0.059, "cells": 128, "mean_from_the_stack_with_no_layer": 0.019}, "r2SCAN": {"vacuum_step_hafnia_less_silica_eV": -1.514, "slab_gap_eV": 3.673, "highest_filled_state_shares": {"Si": 0.03, "O": 0.69, "Hf": 0.01, "Zr": 0.0, "Pb": 0.26}, "lowest_empty_state_shares": {"Si": 0.0, "O": 0.39, "Hf": 0.13, "Zr": 0.47, "Pb": 0.0}, "threshold_shift_V": -0.102, "largest_force_left_eV_per_angstrom": 0.103, "dopants": {"Pb": {"effective_coordination_number": 3.0, "oxygen_bond_angstrom": 2.294, "share_of_its_oxygens_on_Si": 0.67, "share_of_its_oxygens_on_Hf": 0.33}, "Zr": {"effective_coordination_number": 5.53, "oxygen_bond_angstrom": 2.1, "share_of_its_oxygens_on_Si": 0.11, "share_of_its_oxygens_on_Hf": 0.86}}, "Si_O_Si_bridges": 45, "oxygens_on_one_Si": 6, "O_O_bonds": 0}, "structure_from_the_learned_potentials": {"cell_angstrom": [10.5, 10.5, 29.0], "elements": "Si O Si O O O O O O Si O O O O Si Si O Si O Si O O O O Si O Si Si O O Si O O Si Si Si O O O Si O Si O O O Si Si Si Si O O O O O O O O O O O Si Si O O Si O O Si O O O O Hf O O O O O O O O O O O Hf Hf Hf O Hf O O O O O Hf Hf O O Hf O Hf O O O Hf O O O O Hf Hf O O Hf O O O O Hf Hf O O Hf Hf O O Hf O O Hf O O O Hf Hf O O O Hf O Hf O Hf O Zr Pb O O O O Zr O O O O Pb Zr Zr Zr O O O O O O Zr", "tags": "1110101011001010111000011000011000001001101011011110011011100010000111001111212221121112122211122121222212112221222121112112111221111221122122221111111111111111111111", "positions_angstrom": [[2.617, 8.678, 11.483], [0.132, 0.95, 10.393], [0.704, 10.251, 14.622], [9.895, 1.526, 6.06], [6.353, 2.671, 12.121], [2.95, 8.216, 5.338], [3.766, 8.467, 12.573], [3.954, 6.67, 8.763], [1.236, 1.977, 12.552], [0.701, 0.594, 11.909], [7.539, 0.433, 5.292], [5.524, 9.154, 5.263], [1.544, 7.427, 11.592], [8.316, 4.594, 7.704], [6.587, 9.358, 10.717], [4.426, 3.384, 8.586], [3.827, 1.792, 12.147], [7.198, 4.731, 8.861], [2.137, 2.557, 10.197], [0.412, 2.685, 6.603], [1.203, 8.597, 7.249], [1.874, 0.763, 8.227], [1.94, 2.366, 6.187], [7.367, 6.247, 9.537], [8.008, 6.631, 10.991], [10.326, 4.081, 6.038], [7.068, 9.426, 5.733], [8.041, 10.284, 8.333], [0.317, 2.795, 8.232], [3.056, 8.778, 9.922], [2.483, 2.724, 11.803], [9.375, 7.399, 7.283], [2.1, 6.208, 6.832], [9.219, 7.242, 5.666], [4.06, 9.236, 5.992], [2.875, 1.327, 7.037], [0.618, 3.206, 16.361], [3.12, 4.274, 8.257], [8.546, 5.795, 5.341], [6.518, 4.194, 11.512], [5.601, 8.54, 9.771], [1.636, 7.568, 6.059], [7.425, 8.115, 11.48], [5.764, 4.244, 8.232], [7.446, 3.842, 10.191], [5.242, 1.748, 11.339], [8.265, 1.59, 6.168], [4.237, 8.237, 8.99], [0.556, 6.909, 10.411], [5.162, 4.982, 11.282], [4.901, 2.521, 9.947], [0.289, 7.352, 5.133], [3.415, 0.221, 5.994], [9.625, 6.392, 11.011], [10.417, 10.388, 13.164], [9.588, 9.929, 7.997], [7.522, 5.497, 12.174], [1.937, 10.106, 11.696], [7.729, 10.131, 9.878], [7.849, 1.303, 7.747], [10.303, 8.498, 8.047], [2.657, 5.803, 8.307], [1.413, 5.968, 9.388], [7.112, 9.356, 7.365], [8.732, 4.411, 6.16], [4.313, 8.902, 7.544], [8.168, 8.371, 5.132], [1.066, 1.754, 9.274], [0.147, 0.926, 15.599], [0.05, 8.208, 9.591], [4.19, 2.051, 7.683], [7.878, 3.098, 5.667], [7.31, 5.959, 14.333], [2.286, 0.24, 14.743], [0.664, 3.274, 19.626], [5.864, 3.492, 17.988], [0.674, 4.309, 23.867], [2.625, 3.349, 17.922], [4.176, 4.31, 23.867], [0.675, 9.558, 23.868], [9.427, 1.9, 21.858], [4.173, 3.274, 19.965], [0.592, 8.576, 20.121], [7.676, 9.557, 23.867], [6.061, 7.48, 19.828], [5.415, 7.098, 16.53], [5.864, 2.069, 19.687], [4.177, 9.558, 23.868], [2.348, 7.296, 19.776], [5.926, 9.875, 22.048], [5.924, 1.902, 21.858], [9.427, 9.875, 22.047], [7.588, 3.317, 19.898], [4.055, 0.742, 20.109], [4.113, 4.776, 18.554], [2.425, 8.408, 23.438], [4.172, 7.118, 23.805], [7.659, 0.792, 20.098], [9.427, 3.158, 23.44], [2.395, 5.839, 18.403], [4.176, 5.743, 22.337], [7.678, 4.309, 23.868], [7.678, 7.116, 23.808], [4.177, 1.868, 23.815], [9.485, 7.314, 19.734], [2.425, 4.627, 22.049], [4.278, 8.495, 19.742], [9.583, 0.873, 18.308], [9.427, 4.622, 22.045], [5.926, 3.158, 23.441], [9.427, 8.407, 23.439], [7.095, 5.472, 16.308], [0.676, 7.116, 23.812], [4.177, 0.496, 22.342], [2.42, 7.154, 21.854], [5.842, 6.082, 18.409], [0.677, 1.867, 23.814], [4.133, 6.021, 20.249], [0.75, 4.586, 17.847], [0.673, 9.923, 18.656], [2.428, 1.905, 21.86], [9.14, 3.425, 17.94], [9.392, 2.268, 19.774], [2.426, 3.16, 23.442], [0.624, 6.062, 20.206], [9.395, 6.02, 18.076], [2.454, 2.115, 19.69], [5.927, 4.626, 22.05], [5.927, 7.151, 21.856], [5.641, 3.624, 15.816], [7.729, 6.0, 20.147], [4.416, 5.312, 16.48], [7.488, 2.815, 15.629], [7.677, 0.493, 22.34], [0.675, 5.745, 22.338], [2.331, 0.772, 17.925], [6.202, 8.538, 17.933], [7.676, 1.866, 23.81], [0.677, 0.495, 22.341], [0.796, 0.761, 20.205], [7.678, 5.742, 22.338], [9.429, 7.151, 21.856], [5.926, 8.408, 23.438], [2.427, 9.879, 22.051], [7.667, 10.053, 18.319], [3.898, 5.697, 12.996], [4.2, 8.732, 16.401], [0.891, 5.93, 16.349], [9.078, 6.691, 14.69], [9.625, 8.67, 17.967], [2.178, 1.955, 16.179], [7.796, 8.553, 19.911], [6.11, 7.436, 14.705], [0.501, 8.821, 15.296], [7.975, 0.214, 16.497], [4.395, 9.916, 14.182], [7.627, 4.798, 18.406], [10.101, 7.297, 16.218], [4.165, 9.757, 18.2], [5.805, 0.619, 18.236], [5.781, 0.146, 11.408], [2.517, 4.206, 12.298], [4.026, 2.43, 15.619], [5.855, 4.542, 14.073], [2.259, 8.743, 18.271], [9.038, 1.907, 16.413]]}, "structure_after_r2SCAN": {"cell_angstrom": [10.5, 10.5, 29.0], "elements": "Si O Si O O O O O O Si O O O O Si Si O Si O Si O O O O Si O Si Si O O Si O O Si Si Si O O O Si O Si O O O Si Si Si Si O O O O O O O O O O O Si Si O O Si O O Si O O O O Hf O O O O O O O O O O O Hf Hf Hf O Hf O O O O O Hf Hf O O Hf O Hf O O O Hf O O O O Hf Hf O O Hf O O O O Hf Hf O O Hf Hf O O Hf O O Hf O O O Hf Hf O O O Hf O Hf O Hf O Zr Pb O O O O Zr O O O O Pb Zr Zr Zr O O O O O O Zr", "tags": "1110101011001010111000011000011000001001101011011110011011100010000111001111212221121112122211122121222212112221222121112112111221111221122122221111111111111111111111", "positions_angstrom": [[2.489, 8.736, 11.425], [-0.012, 1.032, 10.316], [0.365, 10.256, 14.507], [9.895, 1.526, 6.06], [6.267, 2.694, 12.11], [2.95, 8.216, 5.338], [3.632, 8.671, 12.526], [3.954, 6.67, 8.763], [1.129, 1.956, 12.511], [0.49, 0.631, 11.831], [7.539, 0.433, 5.292], [5.524, 9.154, 5.263], [1.503, 7.412, 11.563], [8.316, 4.594, 7.704], [6.569, 9.345, 10.724], [4.426, 3.384, 8.586], [3.767, 1.69, 12.118], [7.197, 4.723, 8.849], [2.114, 2.515, 10.195], [0.412, 2.685, 6.603], [1.203, 8.597, 7.249], [1.874, 0.763, 8.227], [1.94, 2.366, 6.187], [7.357, 6.24, 9.518], [7.97, 6.605, 10.985], [10.326, 4.081, 6.038], [7.068, 9.426, 5.733], [8.041, 10.284, 8.333], [0.317, 2.795, 8.232], [2.993, 8.795, 9.883], [2.427, 2.647, 11.8], [9.375, 7.399, 7.283], [2.1, 6.208, 6.832], [9.219, 7.242, 5.666], [4.06, 9.236, 5.992], [2.875, 1.327, 7.037], [0.034, 3.188, 16.075], [3.12, 4.274, 8.257], [8.546, 5.795, 5.341], [6.44, 4.177, 11.42], [5.551, 8.538, 9.801], [1.636, 7.568, 6.059], [7.393, 8.088, 11.479], [5.764, 4.244, 8.232], [7.45, 3.815, 10.169], [5.203, 1.718, 11.326], [8.265, 1.59, 6.168], [4.205, 8.246, 8.99], [0.509, 6.874, 10.397], [5.102, 4.931, 11.023], [4.877, 2.479, 9.934], [0.289, 7.352, 5.133], [3.415, 0.221, 5.994], [9.586, 6.339, 11.014], [10.11, 10.487, 13.044], [9.588, 9.929, 7.997], [7.38, 5.483, 12.13], [1.66, 10.082, 11.587], [7.715, 10.091, 9.871], [7.849, 1.303, 7.747], [10.303, 8.498, 8.047], [2.657, 5.803, 8.307], [1.402, 5.948, 9.388], [7.112, 9.356, 7.365], [8.732, 4.411, 6.16], [4.313, 8.902, 7.544], [8.168, 8.371, 5.132], [1.036, 1.749, 9.254], [-0.287, 0.78, 15.591], [0.004, 8.176, 9.589], [4.19, 2.051, 7.683], [7.878, 3.098, 5.667], [6.862, 6.106, 14.203], [1.909, 0.331, 14.62], [0.101, 3.387, 19.383], [5.305, 3.62, 17.747], [0.088, 4.449, 23.608], [2.04, 3.461, 17.648], [3.59, 4.449, 23.608], [0.09, 9.698, 23.609], [8.842, 2.04, 21.599], [3.594, 3.402, 19.694], [0.01, 8.719, 19.851], [7.09, 9.697, 23.608], [5.503, 7.608, 19.571], [4.83, 7.231, 16.295], [5.295, 2.201, 19.428], [3.591, 9.698, 23.609], [1.767, 7.404, 19.517], [5.341, 10.015, 21.789], [5.338, 2.042, 21.599], [8.841, 10.014, 21.788], [7.024, 3.451, 19.645], [3.493, 0.867, 19.871], [3.526, 4.9, 18.281], [1.839, 8.547, 23.18], [3.587, 7.257, 23.546], [7.067, 0.927, 19.848], [8.841, 3.298, 23.181], [1.79, 5.951, 18.137], [3.59, 5.882, 22.078], [7.092, 4.448, 23.609], [7.092, 7.256, 23.549], [3.592, 2.008, 23.556], [8.926, 7.449, 19.477], [1.84, 4.767, 21.79], [3.713, 8.615, 19.504], [8.978, 0.988, 18.082], [8.841, 4.762, 21.786], [5.34, 3.297, 23.182], [8.841, 8.547, 23.18], [6.614, 5.555, 16.113], [0.09, 7.256, 23.553], [3.592, 0.636, 22.083], [1.834, 7.293, 21.595], [5.267, 6.207, 18.158], [0.091, 2.007, 23.555], [3.543, 6.14, 19.977], [0.159, 4.622, 17.543], [0.108, 10.053, 18.38], [1.842, 2.045, 21.601], [8.606, 3.541, 17.686], [8.818, 2.395, 19.528], [1.84, 3.299, 23.184], [0.05, 6.202, 19.978], [8.873, 6.136, 17.84], [1.882, 2.238, 19.446], [5.342, 4.765, 21.791], [5.341, 7.291, 21.597], [5.145, 3.721, 15.587], [7.156, 6.136, 19.888], [3.887, 5.419, 16.212], [6.98, 2.888, 15.43], [7.092, 0.632, 22.082], [0.09, 5.884, 22.079], [1.818, 0.882, 17.716], [5.626, 8.666, 17.689], [7.09, 2.006, 23.551], [0.092, 0.635, 22.082], [0.218, 0.885, 19.942], [7.092, 5.882, 22.08], [8.844, 7.29, 21.597], [5.34, 8.548, 23.179], [1.841, 10.019, 21.792], [7.086, 10.179, 18.056], [3.75, 5.814, 12.59], [3.623, 8.829, 16.18], [0.292, 5.87, 16.022], [8.558, 6.994, 14.495], [9.094, 8.785, 17.678], [1.691, 2.035, 15.954], [7.241, 8.688, 19.636], [5.622, 7.562, 14.525], [0.261, 8.763, 15.046], [7.439, 0.299, 16.236], [4.124, 10.129, 14.107], [7.082, 4.925, 18.156], [9.677, 7.402, 16.004], [3.59, 9.875, 17.978], [5.229, 0.748, 17.982], [5.787, 0.145, 11.409], [2.5, 4.105, 12.353], [3.555, 2.515, 15.431], [5.421, 4.67, 13.858], [1.688, 8.85, 18.026], [8.554, 1.973, 16.165]]}, "run_times": ["melt and quench of 2 cells with the learned potential PET-MAD, 64 runs (166 atoms): 2,293 to 5,320 s each on 4 vCPUs (AMD EPYC, Intel Xeon).", "r²SCAN relaxation, 128 runs (166 atoms): 128 to 1,080 s each on 16 vCPUs (AMD EPYC, Intel Xeon).", "HSE06 single point, 4 runs (166 atoms): 468 to 737 s each on 16 vCPUs (AMD EPYC, Intel Xeon)."]}